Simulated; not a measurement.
{"formula": "Bi5Ir2O12", "space_group": "C2/m", "property": "band gap", "method": {"name": "HSE06, without phonons or spin–orbit coupling", "program": "dft", "known_error": "We have no test on such magnets, and in our tests on 44 magnetic insulators of 3d metals HSE06 missed the measured gap by 0.7 eV on average."}, "notes": ["Whether the gap is direct is judged in the zone of the magnetic cell, which is twice as large as the crystal's primitive cell and folds its bands.", "In our tests on eight semiconductors of Ru or Ir, HSE06's gaps were 0.3 eV wider than measured on average, and r²SCAN's were the nearer in six.", "Spin–orbit coupling, which is left out, may narrow or close this gap.", "In our tests on 266 insulators with bismuth, it took 0.45 eV off the gap in the median, and up to 1.7.", "HSE06 with spin–orbit coupling isn't set up here for magnets.", "An atomic sphere holds only a third to three quarters of a 4d or 5d ion's spin.", "The remaining notes are on the crystal's structure and ground state.", "Without a U, r²SCAN can turn an insulating oxide or halide with moments into a metal.", "r²SCAN can give a metal moments that are too large, or that the real one lacks, and can choose the wrong order."], "caution": "Some of these results are doubtful; see the notes after them.", "values": {"band_gap_eV": 0.14, "gap_type": "indirect", "least_direct_gap_eV": 0.37, "band_gap_with_spin_orbit_eV": null, "sizes_of_the_largest_moments_within_atomic_spheres_μB": {"Ir": 0.57, "O": 0.15}}, "structure": {"cell": {"a": 12.683, "b": 6.151, "c": 7.362, "beta": 106.81}, "sites": [["Bi", "2a", 0, 0, 0], ["Bi", "4i", 0.3013, 0, 0.1447], ["Bi", "4i", 0.3041, 0, 0.6653], ["Ir", "4h", 0, 0.2477, 0.5], ["O", "4i", 0.0021, 0, 0.3296], ["O", "4i", 0.4966, 0, 0.6748], ["O", "8j", 0.1533, 0.2458, 0.0842], ["O", "8j", 0.1617, 0.2646, 0.5854]], "relaxed_in": "r²SCAN", "starting_structure": "a calculated one from the Alexandria database"}, "ground_state": {"method": "r²SCAN", "program": "dft", "energy_above_hull_meV_per_atom": 47, "band_gap_eV": 0.0, "band_gap_with_spin_orbit_eV": 0.0, "magnetic_order": "antiferromagnetic"}, "notes_on_the_results": {"notes": ["HSE06 can hold up moments and open a false gap in a compound of a 4d or 5d metal that is really a metal, as many ruthenates and molybdates are.", "The remaining notes are on the crystal's structure and ground state.", "Spin–orbit coupling takes the ground state's density of states at the Fermi level from 0.24 to 0.31 per eV per atom.", "The moments vanish in a run with spin–orbit coupling, so the magnetic order that is given may exist only without it."]}, "run_times": {"this_property": ["HSE06 single point with band energies, 3 runs (38 atoms, 24 k-points, spin-polarised): from 27 min to 65 min (both of those: bands at 10 k-points) on 32 vCPUs, summing to 2.5 h.", "PBEsol+U single point, 6 runs (38 atoms, 4 k-points, spin-polarised): 10 to 18 s each on 4 vCPUs (AMD EPYC), summing to 86 s.", "PBEsol+U search for the lowest filling of the orbitals (38 atoms, 4 k-points, spin-polarised, light settings): 87 s on 4 vCPUs (AMD EPYC).", "Together these used 80 vCPU-hours."]}}